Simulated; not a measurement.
{"formula": "La4Ir2Sn", "space_group": "Cmcm", "property": "optical response and colour of a metal", "method": {"name": "r²SCAN", "program": "dft", "known_error": "In our tests on 21 metals, its reflectance near 633 nm missed the measured one by 4 percentage points in the median, but by 19 to 28 in copper, TiN and AuAl₂, and in an earlier test by 38 in VN."}, "notes": ["The spectrum is that of independent particles, without local fields or spin–orbit coupling. The free electrons' damping isn't calculated, but taken as 0.1 eV. The transitions between bands are smeared by 0.1 eV, and their lifetimes, which would smooth peaks and dips, are left out.", "A reflectance is a flat surface's at normal incidence, and the colour is that of its mirror reflection in daylight. They and ε are means over polarisations. The film is free-standing and has that mean ε, and the sunlight is AM1.5G. The sphere is far smaller than the wavelength, and a value for a range is a mean over photon energy. The dip is the lowest clear local minimum from 390 to 750 nm, and its place is only rough.", "r²SCAN misplaces the f levels of La, so the transitions from or to them are unreliable.", "The lowest plasmon is taken as the first energy at which ε₁ rises through zero with an ε₂ under 2, or under 5 if that zero is sharp. The strongest peak of energy loss can lie far higher. Over 8 eV ε₁ often grazes zero, so the plasmon can be many eV wide, and another zero could have counted. Its energy hasn't been tested against measurement."], "structure": {"cell": {"a": 4.427, "b": 13.763, "c": 14.048}, "sites": [["La", "4a", 0, 0, 0], ["La", "4c", 0, 0.4419, 0.25], ["La", "8f", 0, 0.2721, 0.6084], ["Ir", "8f", 0, 0.3707, 0.0627], ["Sn", "4c", 0, 0.1139, 0.25]], "relaxed_in": "r²SCAN", "starting_structure": "a calculated one from the Alexandria database"}, "values": {"unscreened_plasma_energy_of_free_electrons_eV": 2.0, "least_unscreened_plasma_energy_over_polarisations_eV": 1.62, "polarisation_of_plasmon_and_onset": "along a", "lowest_plasmon_eV": 11.74, "interband_onset_eV": null, "reflectance_percent": {"450 nm": 47, "550 nm": 49, "633 nm": 47, "650 nm": 48}, "permittivity_at_633_nm": {"ε1": 4.1, "ε2": 16}, "dip_in_reflectance": {"wavelength_nm": 430, "reflectance_percent": 46}, "interband_ε2": {"0.5 eV": 46, "0.75 eV": 22, "1 eV": 27, "1.25 eV": 25, "1.5 eV": 25, "2 eV": 16, "3 eV": 15, "5 eV": 8.6}, "colour_CIELAB": {"L*": 75, "a*": -3, "b*": 1, "C*": 3}, "sunlight_absorbed_by_an_opaque_piece_percent": 48, "daylight_through_a_10_nm_film_percent": 26, "width_of_hyperbolic_range_eV": 0.0, "absorption_of_a_small_sphere_in_water_um2_per_um3": {"400 to 700 nm": 14, "700 to 1350 nm": 4.9}, "mean_interband_ε2_from_800_to_2500_nm": 27}, "ground_state": {"method": "r²SCAN", "program": "dft", "energy_above_hull_meV_per_atom": 43, "magnetic_order": "none"}, "notes_on_the_results": {"notes": ["The free electrons' plasma energy is 2.00 eV (2.5 along a, 1.8 along b and 1.6 along c). The plasmon is given for light polarised along a, where the crystal conducts best. That polarisation's ε₁ first rises through zero at 0.72 eV, but with an ε₂ of 22 that is too damped to count as a plasmon. The lowest zero that is sharp, or has little loss, is the plasmon at 11.74 eV.", "For light polarised along a, the ε₂ of the transitions between bands is already over 1 at 0.3 eV, the lowest energy that is looked at, so no onset is given. A clear window, in which it stays under 1 just above the plasmon, is looked for only where the plasmon lies under 5 eV.", "At 633 nm, by axis, ε is −1.2 + 17i along a, 4.1 + 16i along b and 9.3 + 14i along c. Depending on the polarisation, it reflects 53% along a, 46% along b and 42% along c, a contrast of 11 points.", "The absorption of a small sphere of it in water has no strong, clear peak between 0.5 and 5 eV, but rises to 60 μm² per μm³ by 5 eV. The sphere's plasmon needs ε₁ near −3.5 and a small ε₂.", "From 2.27 eV to 3.04 eV, ε₁ is negative for one polarisation and positive for another, and that is the widest of several such stretches. But to count as hyperbolic it has to be larger in size than ε₂ in both, and no such range is 0.05 eV wide. Within that stretch it comes nearest at 2.68 eV, where ε is −0.06 + 12i along a, −2.1 + 14i along b and 3.6 + 20i along c."]}, "run_times": {"this_property": ["r²SCAN single point with independent-particle optics (14 atoms, 180 k-points, 325 bands, k·p interpolation between the k-points): 2.1 min on 16 vCPUs (AMD EPYC)."]}}